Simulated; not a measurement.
{"material": "amorphous SiO₂/largely crystalline HfO₂ with an oxide layer of 50% Al and 50% Ge", "family": "dipole layers between amorphous silica and largely crystalline hafnia", "design": {"dopant": "Ge", "codopant": "Al", "share": 50}, "added_cations_1e14_per_cm2": {"Al": 3.63, "Ge": 3.63}, "method": "Learned potentials made this structure. NEP89 quenched the two films, and PET-MAD relaxed them, and then, with every mass set to 25 u, melted the middle of the stack at 5000 K, held it at 3200 K for 4.5 ps, cooled it to 1400 K in 9 ps and then to 100 K, and relaxed it. r²SCAN at 500 eV (PAW, Γ point, dipole correction) then relaxed it for up to 12 steps, towards 0.12 eV/Å. Atoms tagged 0 stayed where the potentials put them, and those tagged 2 moved as one body. The undoped stacks' and crystalline oxides' values were calculated beforehand in the DFT code, with the same PAW files. A threshold shift is the vacuum step of a blank, which is the same stack with a layer of HfO₂, less this stack's.", "check_against_measurements": "This method missed its check: for six elements, differences between mean shifts were 0.32 V off, where 0.25 was allowed and predicting no change gives 0.44. That supports a large change's direction, and not its size. The other quantities are unchecked. Measured with Al alone, in other stacks: +40 mV for each 10¹⁴/cm² (Suarez-Segovia et al., IEEE Electron Device Letters), and +0.12 V for 0.56 nm of its oxide (Zheng et al., IEEE Transactions on Electron Devices, 2022). No measured shift was compared for Ge.", "limits": "There is no silicon channel, gate metal or fixed charge, and the layer was put at the interface by hand. The potentials have no explicit long-range electrostatics. PET-MAD's energies favour large dipoles more than r²SCAN's do, so it probably exaggerates differences between layers. The slab's free faces can set its gap. The melt's height is fixed by an assumed volume for each oxide, which the added thickness mostly repeats.", "note": "This is one small glass. Its step scatters from glass to glass by 0.6 to 1.2 V, depending on the layer, so only the mean of many is a prediction. A state's shares are as the DFT code divides it among the atoms, and another division would give other shares.", "zero_of_the_shifts": "The blank only adds HfO₂ to HfO₂, which should shift nothing, yet its vacuum step lies 0.26 ± 0.05 V from that of the stack with no layer, for an unknown cause. So the zero of these shifts is unsure by about that much, and those from the blank were mostly more negative than the measured ones.", "threshold_shift_of_all_cells_V": {"mean": 0.237, "standard_error": 0.084, "cells": 124, "mean_from_the_stack_with_no_layer": 0.502}, "r2SCAN": {"vacuum_step_hafnia_less_silica_eV": -2.972, "slab_gap_eV": 3.199, "highest_filled_state_shares": {"O": 0.93, "Si": 0.01, "Hf": 0.04, "Ge": 0.0, "Al": 0.01}, "lowest_empty_state_shares": {"O": 0.4, "Si": 0.0, "Hf": 0.59, "Ge": 0.01, "Al": 0.0}, "threshold_shift_V": 1.603, "largest_force_left_eV_per_angstrom": 0.11, "dopants": {"Al": {"effective_coordination_number": 3.94, "oxygen_bond_angstrom": 1.768, "share_of_its_oxygens_on_Si": 0.31, "share_of_its_oxygens_on_Hf": 0.75}, "Ge": {"effective_coordination_number": 4.28, "oxygen_bond_angstrom": 1.789, "share_of_its_oxygens_on_Si": 0.31, "share_of_its_oxygens_on_Hf": 0.69}}, "Si_O_Si_bridges": 43, "oxygens_on_one_Si": 10, "O_O_bonds": 0}, "structure_from_the_learned_potentials": {"cell_angstrom": [10.5, 10.5, 29.0], "elements": "O O Si O O O O Si Si O O Si O O O Si O O Si Si Si O O Si O O O Si O O Si Si O O O O O Si Si O O O Si Si O O Si O O Si O O O O O O O O O Si O Si Si O O O O Si Si O O Si Hf O O O Hf Hf O O O Hf O Hf O Hf Hf O O Hf Hf O O O O Hf O O O O Hf Hf O Hf Hf O O O O O O O O O Hf Hf Hf Hf O O O O O Hf O O Hf O O O O Hf O O O Hf Hf O O O Hf O O O O Ge O O O O Ge Ge Al O O Al O O Al Ge O O O Al O O", "tags": "1000101110101100011011011111001100111011010100010001010111100101000010001122121211112122222221222112121221121122111212221221111111121222112212211111111111111111111111", "positions_angstrom": [[9.259, 2.016, 11.452], [0.514, 7.755, 8.143], [7.578, 5.099, 6.182], [5.448, 2.96, 7.536], [0.975, 1.851, 12.73], [6.96, 9.418, 5.964], [1.351, 6.752, 14.314], [9.961, 5.033, 11.2], [2.596, 0.576, 9.664], [1.35, 4.02, 5.597], [7.622, 9.536, 13.278], [0.034, 3.964, 6.582], [1.232, 1.431, 10.081], [4.084, 7.307, 10.574], [3.249, 5.728, 5.827], [6.077, 6.374, 8.435], [7.47, 6.648, 5.608], [10.062, 6.181, 10.064], [0.402, 2.22, 11.29], [3.808, 7.034, 6.592], [5.166, 3.836, 11.378], [0.53, 3.828, 10.946], [5.039, 7.69, 5.763], [7.971, 2.951, 11.023], [2.711, 5.912, 12.289], [7.555, 2.292, 9.615], [4.02, 2.852, 11.963], [5.492, 6.804, 11.19], [6.71, 7.757, 7.868], [0.316, 5.029, 7.773], [7.852, 0.717, 9.37], [2.377, 7.318, 13.16], [4.504, 6.445, 7.966], [2.979, 3.756, 7.668], [6.552, 3.059, 11.793], [3.2, 0.16, 11.112], [10.121, 5.575, 12.732], [4.164, 3.02, 8.493], [0.346, 5.489, 14.165], [3.062, 7.004, 18.057], [4.05, 3.232, 5.345], [2.018, 6.165, 9.528], [5.555, 2.891, 5.929], [7.419, 8.913, 14.788], [9.461, 0.794, 8.776], [3.743, 1.508, 8.901], [9.966, 0.881, 7.246], [7.57, 10.238, 10.659], [0.534, 10.145, 6.933], [2.902, 4.169, 6.077], [2.411, 9.718, 8.673], [6.418, 6.31, 9.972], [6.595, 4.036, 5.417], [5.308, 5.367, 11.974], [0.008, 2.388, 6.969], [5.548, 0.284, 12.297], [6.164, 8.145, 11.777], [3.502, 8.209, 13.811], [1.764, 7.976, 11.739], [0.559, 6.25, 8.784], [9.084, 4.483, 6.016], [6.702, 9.683, 11.964], [1.488, 8.949, 7.587], [4.72, 3.889, 9.785], [8.576, 0.774, 6.436], [6.12, 1.372, 5.754], [6.996, 5.216, 7.717], [7.029, 0.372, 6.69], [2.593, 6.804, 10.888], [2.605, 8.134, 6.701], [6.599, 0.377, 8.315], [6.583, 7.89, 6.244], [4.29, 1.727, 15.774], [1.142, 0.22, 18.142], [6.518, 5.515, 23.647], [1.599, 0.267, 21.841], [4.395, 3.707, 19.616], [2.71, 9.014, 22.123], [8.143, 5.532, 19.745], [9.376, 3.766, 21.643], [2.224, 2.192, 15.971], [1.827, 5.438, 18.404], [10.427, 8.999, 16.48], [9.666, 3.676, 19.486], [4.076, 2.017, 23.612], [1.82, 8.779, 17.743], [0.123, 0.264, 23.228], [4.129, 0.268, 21.647], [9.324, 2.017, 23.603], [2.713, 2.017, 22.132], [7.96, 5.514, 22.12], [9.323, 5.52, 23.599], [6.519, 9.01, 23.648], [0.417, 2.115, 19.622], [1.267, 2.015, 23.655], [5.374, 0.261, 23.232], [4.126, 3.764, 21.648], [0.353, 8.827, 19.614], [8.912, 0.447, 18.033], [6.845, 3.762, 21.84], [4.371, 7.315, 19.549], [5.373, 7.262, 23.226], [3.113, 9.036, 16.389], [5.374, 3.763, 23.233], [7.962, 2.014, 22.125], [0.283, 5.461, 19.782], [5.521, 5.38, 19.37], [1.596, 3.765, 21.842], [3.065, 9.118, 19.584], [3.75, 1.083, 17.743], [9.373, 7.264, 21.636], [6.846, 0.263, 21.838], [6.562, 5.262, 16.808], [5.44, 9.024, 20.182], [9.711, 3.462, 16.062], [0.121, 3.765, 23.231], [4.442, 0.301, 19.505], [2.71, 5.517, 22.126], [1.266, 5.517, 23.649], [9.378, 0.269, 21.641], [0.556, 6.969, 17.676], [4.124, 7.262, 21.642], [6.518, 2.011, 23.652], [1.953, 2.07, 18.028], [8.334, 2.064, 20.048], [3.028, 5.496, 20.076], [10.095, 0.222, 19.598], [8.557, 7.718, 14.948], [6.074, 2.467, 16.902], [0.762, 3.925, 14.52], [3.042, 1.993, 19.994], [0.121, 7.264, 23.223], [8.284, 8.904, 19.93], [1.593, 7.265, 21.831], [4.076, 9.013, 23.598], [7.96, 9.014, 22.118], [7.237, 1.705, 18.343], [5.656, 2.144, 19.627], [6.844, 7.264, 21.83], [1.268, 9.012, 23.648], [9.714, 7.216, 19.497], [9.325, 9.015, 23.593], [4.074, 5.517, 23.603], [6.126, 7.52, 18.353], [8.472, 4.473, 11.009], [9.609, 7.358, 16.293], [5.024, 3.478, 14.882], [3.153, 3.88, 18.053], [8.017, 3.621, 15.081], [8.55, 3.337, 17.805], [4.019, 1.128, 12.326], [6.977, 5.941, 18.347], [4.398, 8.957, 15.143], [7.903, 10.095, 15.786], [3.224, 1.407, 13.89], [6.782, 8.999, 19.048], [4.994, 0.103, 15.182], [9.969, 5.682, 15.577], [1.655, 2.285, 14.254], [6.446, 3.836, 15.777], [8.561, 7.02, 17.758], [0.567, 3.851, 17.716], [10.124, 1.569, 15.774], [9.459, 0.033, 16.349], [6.0, 8.232, 15.105], [6.212, 10.474, 18.334]]}, "structure_after_r2SCAN": {"cell_angstrom": [10.5, 10.5, 29.0], "elements": "O O Si O O O O Si Si O O Si O O O Si O O Si Si Si O O Si O O O Si O O Si Si O O O O O Si Si O O O Si Si O O Si O O Si O O O O O O O O O Si O Si Si O O O O Si Si O O Si Hf O O O Hf Hf O O O Hf O Hf O Hf Hf O O Hf Hf O O O O Hf O O O O Hf Hf O Hf Hf O O O O O O O O O Hf Hf Hf Hf O O O O O Hf O O Hf O O O O Hf O O O Hf Hf O O O Hf O O O O Ge O O O O Ge Ge Al O O Al O O Al Ge O O O Al O O", "tags": "1000101110101100011011011111001100111011010100010001010111100101000010001122121211112122222221222112121221121122111212221221111111121222112212211111111111111111111111", "positions_angstrom": [[9.297, 1.967, 11.479], [0.514, 7.755, 8.143], [7.578, 5.099, 6.182], [5.448, 2.96, 7.536], [1.068, 1.716, 12.65], [6.96, 9.418, 5.964], [1.514, 6.524, 14.315], [10.015, 4.941, 11.159], [2.626, 0.546, 9.638], [1.35, 4.02, 5.597], [7.789, 9.419, 13.184], [0.034, 3.964, 6.582], [1.245, 1.348, 10.042], [4.134, 7.247, 10.58], [3.249, 5.728, 5.827], [6.077, 6.374, 8.435], [7.47, 6.648, 5.608], [10.099, 6.143, 10.084], [0.437, 2.134, 11.25], [3.808, 7.034, 6.592], [5.198, 3.78, 11.379], [0.571, 3.735, 10.874], [5.039, 7.69, 5.763], [8.005, 2.894, 11.045], [2.746, 5.736, 12.187], [7.559, 2.236, 9.652], [4.075, 2.748, 11.946], [5.539, 6.736, 11.196], [6.71, 7.757, 7.868], [0.316, 5.029, 7.773], [7.871, 0.676, 9.35], [2.506, 7.107, 13.138], [4.504, 6.445, 7.966], [2.979, 3.756, 7.668], [6.59, 3.02, 11.819], [3.279, 0.076, 11.046], [10.239, 5.425, 12.7], [4.164, 3.02, 8.493], [0.518, 5.261, 14.082], [3.287, 6.706, 17.886], [4.05, 3.232, 5.345], [2.039, 6.17, 9.485], [5.555, 2.891, 5.929], [7.646, 8.709, 14.655], [9.461, 0.794, 8.776], [3.743, 1.508, 8.901], [9.966, 0.881, 7.246], [7.666, 10.132, 10.595], [0.534, 10.145, 6.933], [2.902, 4.169, 6.077], [2.411, 9.718, 8.673], [6.446, 6.259, 9.963], [6.595, 4.036, 5.417], [5.351, 5.306, 11.985], [0.008, 2.388, 6.969], [5.692, 0.205, 12.22], [6.228, 8.064, 11.785], [3.723, 7.892, 13.758], [1.856, 7.87, 11.799], [0.559, 6.25, 8.784], [9.084, 4.483, 6.016], [6.826, 9.579, 11.9], [1.488, 8.949, 7.587], [4.725, 3.868, 9.798], [8.576, 0.774, 6.436], [6.12, 1.372, 5.754], [6.996, 5.216, 7.717], [7.029, 0.372, 6.69], [2.639, 6.737, 10.854], [2.605, 8.134, 6.701], [6.599, 0.377, 8.315], [6.583, 7.89, 6.244], [4.488, 1.466, 15.608], [1.398, -0.082, 17.989], [6.775, 5.206, 23.449], [1.856, -0.042, 21.643], [4.642, 3.391, 19.416], [2.967, 8.705, 21.925], [8.387, 5.239, 19.547], [9.633, 3.456, 21.445], [2.425, 1.959, 15.848], [2.056, 5.138, 18.227], [10.671, 8.726, 16.345], [9.908, 3.379, 19.294], [4.333, 1.708, 23.414], [2.052, 8.477, 17.574], [0.38, -0.045, 23.031], [4.386, -0.041, 21.449], [9.581, 1.708, 23.405], [2.97, 1.708, 21.934], [8.217, 5.205, 21.922], [9.58, 5.211, 23.401], [6.776, 8.701, 23.45], [0.659, 1.822, 19.458], [1.524, 1.706, 23.458], [5.632, -0.048, 23.034], [4.383, 3.455, 21.45], [0.597, 8.52, 19.45], [9.174, 0.173, 17.87], [7.102, 3.453, 21.643], [4.616, 7.007, 19.35], [5.63, 6.953, 23.028], [3.389, 8.789, 16.284], [5.631, 3.454, 23.035], [8.219, 1.705, 21.927], [0.534, 5.165, 19.619], [5.777, 5.045, 19.121], [1.853, 3.456, 21.644], [3.304, 8.809, 19.423], [3.987, 0.819, 17.575], [9.63, 6.955, 21.438], [7.103, -0.046, 21.64], [6.867, 5.007, 16.556], [5.686, 8.713, 19.988], [9.905, 3.179, 15.892], [0.378, 3.456, 23.033], [4.686, -0.005, 19.308], [2.967, 5.208, 21.928], [1.523, 5.208, 23.452], [9.635, -0.04, 21.443], [0.782, 6.669, 17.499], [4.381, 6.953, 21.444], [6.776, 1.702, 23.454], [2.168, 1.782, 17.863], [8.578, 1.766, 19.859], [3.294, 5.189, 19.883], [10.351, -0.076, 19.418], [8.821, 7.534, 14.757], [6.28, 2.232, 16.763], [0.989, 3.718, 14.423], [3.296, 1.693, 19.818], [0.378, 6.955, 23.025], [8.517, 8.6, 19.74], [1.85, 6.956, 21.633], [4.333, 8.704, 23.4], [8.217, 8.704, 21.92], [7.466, 1.41, 18.156], [5.911, 1.831, 19.46], [7.101, 6.955, 21.632], [1.525, 8.702, 23.45], [9.958, 6.918, 19.305], [9.582, 8.706, 23.395], [4.331, 5.208, 23.405], [6.358, 7.213, 18.172], [8.515, 4.413, 11.0], [9.817, 7.104, 16.12], [5.22, 3.213, 14.709], [3.378, 3.584, 17.883], [8.223, 3.254, 14.894], [8.767, 3.049, 17.63], [4.158, 1.012, 12.216], [7.229, 5.648, 18.125], [4.65, 8.695, 15.018], [8.136, 9.851, 15.694], [3.361, 1.152, 13.789], [7.022, 8.693, 18.848], [5.219, -0.145, 15.032], [10.09, 5.405, 15.462], [1.827, 2.058, 14.143], [6.659, 3.552, 15.581], [8.778, 6.762, 17.584], [0.777, 3.56, 17.56], [10.38, 1.3, 15.628], [9.717, -0.238, 16.192], [6.255, 7.989, 15.006], [6.454, 10.175, 18.153]]}, "run_times": ["melt and quench of 2 cells with the learned potential PET-MAD, 64 runs (166 atoms): 2,075 to 5,449 s each on 4 vCPUs (AMD EPYC, Intel Xeon).", "r²SCAN relaxation, 128 runs (166 atoms): 101 to 726 s each on 16 vCPUs (AMD EPYC, Intel Xeon).", "HSE06 single point, 4 runs (166 atoms): 355 to 490 s each on 16 vCPUs (AMD EPYC)."]}